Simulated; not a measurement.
{"formula": "BaCeCrN4", "space_group": "P2_1/m", "property": "Bader charges", "method": {"name": "r²SCAN, with Bader's analysis of the density", "program": "our DFT code", "known_error": "In our tests on over 100 crystals, our DFT code's and VASP's mean charges of an element differed by 0.01 e in the median, and by about 0.3 e at most, in perchlorates, where our DFT code's match a calculation with all the electrons."}, "notes": ["Sites are numbered by element in the order of the structure's list, and are given only where an element's atoms differ by 0.05 e or more.", "A Bader charge is not an oxidation state: in a salt it's usually smaller, and in an alloy it also counts how the atoms share the space.", "Our own script averages the atoms' charges, and gives any maximum of the density on a bond between two like atoms of a non-metal or metalloid to those atoms.", "The remaining notes are on the crystal's structure and ground state.", "The gap in r²SCAN is typically 20 to 30% too narrow, by our tests."], "structure": {"cell": {"a": 5.817, "b": 5.62, "c": 7.403, "beta": 107.29}, "sites": [["Ba", "2e", 0.2165, 0.25, 0.426], ["Ce", "2e", 0.2729, 0.25, 0.9479], ["Cr", "2e", 0.7318, 0.25, 0.828], ["N", "2e", 0.9212, 0.25, 0.0505], ["N", "2e", 0.9217, 0.25, 0.6867], ["N", "4f", 0.4589, 0.5091, 0.1999]], "relaxed_in": "r²SCAN", "starting_structure": "a calculated one from the Alexandria database"}, "values": {"mean_charges_e": {"Ba": 1.51, "Ce": 2.09, "Cr": 1.74, "N": -1.34}, "charges_of_unlike_sites_e": {"N1": -1.25, "N2": -1.4, "N3": -1.35}, "mean_basin_volumes_Å3": {"Ba": 26.0, "Ce": 16.7, "Cr": 7.4, "N": 16.4}}, "ground_state": {"method": "r²SCAN", "program": "our DFT code", "energy_above_hull_meV_per_atom": 8, "magnetic_order": "none"}, "run_times": {"this_property": ["Our DFT code, r²SCAN single point with Bader charges (14 atoms, 160 k-points): 87 s on 4 vCPUs (Intel Xeon)."]}}